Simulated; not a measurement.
{"formula": "Co3Sn2S2", "space_group": "R-3m", "property": "relaxed structure and ground state", "method": {"name": "optB88-vdW", "program": "VASP 6.6.1", "in_general": "The crystal is relaxed with density functional theory in VASP, a plane-wave PAW code, using optB88-vdW, a nonlocal van der Waals functional, with spin. DFT starts from a learned potential's guess (PET-MAD or PET-OMat) where that lies near the starting structure, and from the starting structure too where the guess goes far. A few collinear magnetic orders are tried wherever a moment survives, and the relaxation keeps the starting symmetry unless such an order lowers it. All this is at 0 K, for perfectly ordered crystals, without zero-point energy, spin–orbit coupling or a Hubbard U. VASP gives the energies, forces and stresses, and our own optimiser moves the atoms and the cell, with the stress corrected for the finite cutoff.", "caveats": ["This functional's exchange is a GGA's, which makes a magnetic insulator's gap far too narrow, or closes it. In our test rev-vdW-DF2 gave NiCl₂ 1.0 eV, where HSE06 gave 4.2.", "The ground state's runs didn't search the filling of the open d or f shell, so a state of lower energy, perhaps with a gap, may have been missed."]}, "notes": ["This functional's exchange is a GGA's, which makes a magnetic insulator's gap far too narrow, or closes it. In our test rev-vdW-DF2 gave NiCl₂ 1.0 eV, where HSE06 gave 4.2."], "caution": "Some of these results are doubtful; see the notes after them.", "structure": {"cell": {"a": 5.401, "c": 13.157}, "sites": [["Co", "9d", 0.5, 0, 0.5], ["Sn", "3a", 0, 0, 0], ["Sn", "3b", 0, 0, 0.5], ["S", "6c", 0, 0, 0.281]], "relaxed_in": "optB88-vdW", "starting_structure": "a measured one from the Crystallography Open Database", "before_relaxation": {"space_group": "R-3m", "cell": {"a": 5.357, "c": 13.127}, "sites": [["Co", "9d", 0.5, 0, 0.5], ["Sn", "3a", 0, 0, 0], ["Sn", "3b", 0, 0, 0.5], ["S", "6c", 0, 0, 0.283]]}}, "values": {"volume_Å3_per_atom": 15.83, "density_g_per_cm3": 7.17, "formation_energy_eV_per_atom": -0.376, "band_gap_eV": 0.0, "magnetic_order": "ferromagnetic", "net_spin_moment_μB_per_formula_unit": 1.0, "largest_atomic_spin_moment_μB": 0.35}, "measured": ["Measured at an unlisted temperature: a = 5.357 Å and c = 13.127 Å (Solid State Sciences 11, 513, 2009; COD 1528948). The relaxed volume is 1.9% larger. In the measured cell, the relaxed fractional coordinates put every atom within 0.03 Å of its measured place."], "notes_on_the_results": {"notes": ["Relaxed Co₃Sn₂S₂: space group R-3m, 7 atoms in the primitive cell, 15.83 Å³ per atom, 7.17 g/cm³", "Neighbours: Co has 2 S at 2.17 Å (180° apart), 4 Sn (2 at 2.69 and 2 at 2.70 Å) and 4 Co at 2.70 Å. Sn1 has 6 Co at 2.69 Å and 6 S at 3.19 Å [2 more S at 3.70 Å]. Sn2 has 6 Co at 2.70 Å and 2 S at 2.88 Å. S has 3 Co at 2.17 Å and 4 Sn (1 at 2.88 and 3 at 3.19 Å). The shortest Sn–Sn distance is 3.81 Å.", "Formation energy: −0.376 eV per atom, from ferromagnetic hcp Co (space group P6_3/mmc), grey Sn (space group Fd-3m) and orthorhombic S₈ (space group Fddd).", "Magnetism: ferromagnetic, with a net moment of 1.00 μB per formula unit (μ₀M = 0.105 T). The moments within atomic spheres, whose radii are about 0.4 of each atom's shortest bond and so grow with it, are Co 0.35 μB. DFT often gives a metal weak moments that the real one lacks, so these may not be real.", "This is the lowest state found from eight collinear starts. On the structure relaxed from parallel spins, rougher runs with fewer k-points give the states these energies in meV per Co, by the share of Co–Co pairs that are opposed: parallel, 0; all at 4.65 Å and none at 4.68 Å, +12.1; none at 4.65 Å and all at 4.68 Å (0.3 μB on only 2/3 of the Co), +15.6; no moments, +18.1. With each relaxed and with the full k-points, the best other state lies 12.0 meV per Co higher.", "Band gap (optB88-vdW): none, so it is a metal. The density of states at the Fermi level, averaged over about 0.1 eV, is 0.34 per eV per atom. Its spin polarisation is 89%, in favour of the majority spin. It is a half-metal: the minority spin has a gap of 0.34 eV, with the Fermi level 0.25 eV above the gap's lower edge. But the average reaches an edge of that gap, so the polarisation isn't a half-metal's 100% in the other spin, and the crystal may only be near one."]}, "run_times": {"this_calculation": ["VASP, optB88-vdW single point, 12 runs: from 51 s (7 atoms, 50 k-points, spin-polarised, light settings) to 5.6 min (14 atoms, 242 k-points, spin-polarised) on 16 vCPUs, summing to 39 min.", "The learned potential PET-OMat, finite-difference Hessian to precondition DFT's relaxation, 2 runs: 12 s (7 atoms) and 12 s (14 atoms) on 4 vCPUs (AMD EPYC).", "VASP, optB88-vdW relaxation, 2 runs (spin-polarised, 3 steps): 4.0 min (7 atoms, 6×6×6 k-mesh) and 18 min (14 atoms, 242 k-points) on 16 vCPUs.", "VASP, optB88-vdW single point with band energies (7 atoms, 484 k-points, bands at 153 k-points, spin-polarised): 6.2 min on 16 vCPUs (Intel Xeon).", "Together these used 18 vCPU-hours."]}}